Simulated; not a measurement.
{"formula": "Mg5Zn", "space_group": "P4/mmm", "property": "surface energy and work function", "of": {"face": "(0 0 1)", "terminations": ["Mg, with Zn at 1.73 Å beneath it as cut", "Mg, with Mg at 2.22 Å, Mg at 4.44 Å, Mg at 6.69 Å and Zn at 8.42 Å beneath it as cut"]}, "method": {"name": "r²SCAN on a slab", "program": "dft", "known_error": "In our r²SCAN tests, work functions were 0.2 eV too low on average and up to 0.7 (37 faces of 16 crystals), and five elements' mean surface energies within 21% of measurement; compounds' are untested."}, "notes": ["The surface stress is rough: in our test on one face of a metal, it went from 0.8 to 1.9 N/m with the mesh and the thickness.", "The cut breaks 39.6 Mg–Mg (3.18 Å) bonds per nm², for the two new faces together.", "The slab's two sides differ, so its energy and stress are their means, and any pair of numbers is in the order of the terminations.", "The slab is bare and stoichiometric. A learned potential (PET-OMat) chose its cut and starting positions, from which r²SCAN relaxed it, with its middle held. A reconstruction may have been missed, and no other thickness was tried."], "values": {"mean_surface_energy_J_per_m2": 0.76, "work_function_eV": [3.5, 3.74], "mean_tensile_surface_stress_averaged_over_directions_N_per_m": 0.7, "outer_atoms_move_out_from_slab_middle_A": [{"Mg": -0.07}, {"Mg": 0.02}]}, "structure": {"cell": {"a": 3.18, "c": 12.398}, "sites": [["Mg", "1a", 0, 0, 0], ["Mg", "2g", 0, 0, 0.3603], ["Mg", "2h", 0.5, 0.5, 0.1789], ["Zn", "1d", 0.5, 0.5, 0.5]], "relaxed_in": "r²SCAN", "starting_structure": "a calculated one from the Alexandria database", "slab": {"atoms": 6, "thickness_A": 12.4, "surface_cell": {"a": 3.18, "b": 3.18, "gamma": 90.0}}}, "ground_state": {"method": "r²SCAN", "program": "dft", "energy_above_hull_meV_per_atom": 32, "magnetic_order": "none"}, "notes_on_the_results": {"notes": ["Another cut of this face gives 0.76 J/m², as the mean of its two sides."]}, "run_times": {"this_property": ["The learned potential PET-OMat, first guess at the structure, which DFT may not use (6 atoms): 10 s on 4 vCPUs (AMD EPYC).", "The learned potential PET-OMat, screening and relaxations of candidate slabs, 3 runs (at most 112 atoms): from 19 s (1 face) to 2.9 min (14 faces) on 16 vCPUs, summing to 4.6 min.", "r²SCAN relaxation in a fixed cell, 4 runs (cell with vacuum): from 54 s (30 atoms, 36 k-points, 4 steps) to 78 s (60 atoms, 24 k-points, 4 steps) on 16 vCPUs (Intel Xeon), summing to 4.3 min.", "r²SCAN relaxation in a fixed cell, 2 runs (6 atoms, 144 k-points, cell with vacuum, 4 steps): 18 s each on 4 vCPUs (Intel Xeon).", "r²SCAN single point, 5 runs: from 31 s (12 atoms, 1,071 k-points) to 79 s (30 atoms, 85 k-points, cell with vacuum) on 16 vCPUs, summing to 4.7 min.", "r²SCAN single point, 5 runs (6 atoms): from 16 s (289 k-points, cell with vacuum) to 32 s (1,768 k-points) on 4 vCPUs (Intel Xeon), summing to 1.8 min.", "Together these used 3.8 vCPU-hours.", "These runs were for 6 cuts of its faces together."]}}